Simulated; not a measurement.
{"formula": "Hf(H2PO4)(PO4)·2H2O", "space_group": "P2_1", "property": "spin–orbit splittings at the band edges", "method": {"name": "r²SCAN with spin–orbit coupling", "program": "dft", "known_error": "In our tests on 11 semiconductors with no atom heavier than tellurium, r²SCAN's split-off energies were typically 5% under the measured ones (in Carrier and Wei, arXiv:cond-mat/0403409), while its gaps are usually too narrow, and its spin splittings have had only one test against measurement (Sakano et al., arXiv:1205.3005)."}, "notes": ["The bands, and so the gap, were made self-consistent with spin–orbit coupling, with no atom moved.", "Coordinates of k are in the reciprocal axes of the conventional cell.", "The remaining notes are on the crystal's structure and ground state.", "The gap in r²SCAN+rVV10 is typically 20 to 30% too narrow, by our tests."], "values": {"r²SCAN_gap_without_the_coupling_eV": 6.06, "r²SCAN_gap_with_the_coupling_eV": 5.96, "valence_top_at": "near k = (0, 0, 0.17)", "conduction_bottom_at": "near k = (0, 0.17, 0.5)", "valence_spin_splitting_meV": 0, "valence_spin_splitting_coefficient_α_eV_Å": "under 0.05", "conduction_spin_splitting_meV": 3}, "structure": {"cell": {"a": 5.355, "b": 6.568, "c": 12.217, "beta": 100.97}, "sites": [["Hf", "2a", 0.1819, -0.0028, 0.3701], ["H", "2a", -0.0567, 0.1453, 0.9717], ["H", "2a", 0.0057, 0.0756, 0.0953], ["H", "2a", 0.1091, 0.4045, 0.1289], ["H", "2a", 0.168, 0.5719, 0.2223], ["H", "2a", 0.3554, 0.074, 0.0399], ["H", "2a", 0.5158, 0.9059, 0.8141], ["P", "2a", 0.2453, 0.4961, 0.4421], ["P", "2a", 0.3802, 0.5879, 0.8069], ["O", "2a", 0.0827, 0.5003, 0.5322], ["O", "2a", 0.1129, 0.5022, 0.7727], ["O", "2a", 0.0661, 0.1637, 0.0418], ["O", "2a", 0.1855, 0.6821, 0.3651], ["O", "2a", 0.186, 0.3077, 0.3689], ["O", "2a", 0.2131, 0.5244, 0.1529], ["O", "2a", 0.3548, 0.8238, 0.7952], ["O", "2a", 0.4655, 0.5287, 0.9324], ["O", "2a", 0.4298, 0.0042, 0.259], ["O", "2a", 0.4733, -0.0029, 0.5027]], "relaxed_in": "r²SCAN+rVV10", "starting_structure": "a calculated one from the Materials Project"}, "ground_state": {"method": "r²SCAN+rVV10", "program": "dft", "energy_above_hull_meV_per_atom": 12, "magnetic_order": "none"}, "notes_on_the_results": {"notes": ["Without the coupling, neither edge is a threefold level that lies clear of the other bands, so no split-off energy is given.", "Spins at the valence edge: the band's two branches lie within 1 meV of each other. Near Γ they have no splitting that is linear in k, or one with a coefficient under 0.05 eV Å. The fit gives about 0.011, which is too small to be resolved here.", "Spins at the conduction edge: the band's two branches lie 3.1 meV apart. The edge lies 0.159 Å⁻¹ from the zone-boundary point k = (0, 0, 0.5), where time reversal makes them meet, and 5.5 meV lower than the band there. That is more than the splitting, so the edge has been moved by something else, and no linear coefficient describes it. Close to that point the band's branches part by 2αk, with α of 0.10 eV Å along [1 0 0] and next to nothing across it, which doesn't count as the edge's."]}, "run_times": {"this_property": ["r²SCAN single point (38 atoms, 24 k-points): 32 s on 4 vCPUs (AMD EPYC).", "r²SCAN single point (38 atoms, 96 k-points): 20 s on 16 vCPUs (AMD EPYC).", "r²SCAN single point with band energies, 2 runs (38 atoms, 24 k-points): 17 s (bands at 31 k-points) and 31 s (bands at 76 k-points) on 16 vCPUs (AMD EPYC).", "r²SCAN+SOC single point with band energies (38 atoms, 24 k-points, with a search for the band edges over many further k-points): 2.3 min on 16 vCPUs (AMD EPYC).", "Together these used 57 vCPU-minutes."]}}